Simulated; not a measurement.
{"formula": "Pb2O3", "space_group": "P2_1/c", "property": "effective masses", "method": {"name": "r²SCAN without spin–orbit coupling or phonons, as the bare bands' conductivity masses, averaged over each edge's carriers at 300 K", "program": "The DFT code and BoltzTraP2 26.3.1", "known_error": "In our tests against HSE06 with spin–orbit coupling, r²SCAN's mean masses were 8% off for the electrons of 12 semiconductors and 13% off for the holes of nine, which were mostly too light."}, "notes": ["A carrier's mass is the harmonic mean over directions.", "The distance to the next band is the least at one k-point, among the states within 0.1 eV of the edge.", "Spin–orbit coupling on its heavy atoms can change the masses markedly.", "Coordinates of k are in the reciprocal axes of the conventional cell.", "The remaining notes are on the crystal's structure and ground state.", "The gap in r²SCAN is typically 20 to 30% too narrow, by our tests."], "caution": "The crystal's structure or ground state is in some doubt; see the notes after the results.", "values": {"electron_mass_mₑ": 1.4, "electron_masses_by_direction_mₑ": {"at 30° from a": 0.66, "along b": 2.0, "at 30° from the normal to the ab plane": 6.1}, "electron_density_of_states_mass_mₑ": 2.5, "effective_density_of_conduction_states_at_300_K_per_cm3": 9.8e+19, "conduction_bottom_at": "zone-boundary point k = (0.5, 0, 0)", "distance_to_the_next_conduction_band_eV": 0.74, "hole_mass_mₑ": 2.2, "hole_masses_by_direction_mₑ": {"at 27° from the normal to the ab plane": 1.5, "at 27° from a": 2.8, "along b": 2.9}, "hole_density_of_states_mass_mₑ": 4.3, "effective_density_of_valence_states_at_300_K_per_cm3": 2.2e+20, "valence_top_at": "near k = (0.06, 0.19, −0.06)", "distance_to_the_next_valence_band_eV": 0.09}, "structure": {"cell": {"a": 7.603, "b": 5.672, "c": 7.878, "beta": 113.01}, "sites": [["Pb", "4e", 0.0872, 0.2457, 0.1165], ["Pb", "4e", 0.3876, 0.7421, 0.8498], ["O", "4e", 0.063, 0.0695, 0.3584], ["O", "4e", 0.1906, 0.5899, 0.5511], ["O", "4e", 0.3677, 0.1271, 0.762]], "relaxed_in": "r²SCAN", "starting_structure": "a calculated one from the Materials Project"}, "ground_state": {"method": "r²SCAN", "program": "dft", "energy_above_hull_meV_per_atom": 9, "magnetic_order": "none"}, "notes_on_the_results": {"notes": ["The remaining notes are on the crystal's structure and ground state.", "Learned potentials relaxed some other structures of this formula and put them higher, and DFT didn't calculate them, so one may still be lower."]}, "run_times": {"this_property": ["r²SCAN single point with band energies, 5 runs (20 atoms, 36 k-points): from 16 s (bands at 56 k-points) to 51 s (bands at 289 k-points) on 16 vCPUs, summing to 3.2 min.", "r²SCAN single point with band energies, 2 runs (20 atoms, 36 k-points): 14 s (bands at 1 k-point) and 21 s (bands at 19 k-points) on 4 vCPUs (Intel Xeon).", "BoltzTraP2, band interpolation and Boltzmann transport (20 atoms, 6 bands, 588 irreducible k-points): 27 s on 4 vCPUs (AMD EPYC).", "Together these used 56 vCPU-minutes."]}}